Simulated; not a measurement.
{"formula": "Pt5ZnAs", "space_group": "P4/mmm", "property": "electron–phonon coupling and superconductivity", "method": {"name": "An attempt at harmonic phonons and their coupling to the electrons by linear response in PBEsol, with spin–orbit coupling, and then at the isotropic Eliashberg equations, with an assumed μ* of 0.13, the conventional value (arXiv:cond-mat/9604124), which we take at the phonons' root mean square energy", "program": "dft"}, "notes": ["The second relaxation has no spin–orbit coupling.", "It's in PBEsol since we don't run r²SCAN's linear response with spin–orbit coupling."], "caution": "Some of these results are doubtful; see the notes after them.", "structure": {"cell": {"a": 3.922, "c": 7.13}, "sites": [["Pt", "1a", 0, 0, 0], ["Pt", "4i", 0, 0.5, 0.2761], ["Zn", "1c", 0.5, 0.5, 0], ["As", "1b", 0, 0, 0.5]], "relaxed_in": "r²SCAN", "starting_structure": "a calculated one from the Materials Project"}, "values": {"electron_phonon_coupling_lambda": null, "superconducting_temperature_K": null}, "ground_state": {"method": "r²SCAN", "program": "dft", "energy_above_hull_meV_per_atom": 0, "magnetic_order": "none"}, "notes_on_the_results": {"notes": ["No value is given. In PBEsol it has an imaginary harmonic phonon, of 1.8i meV at q = (0.5, 0.5, 0) in the reciprocal axes of the cell that is given, which is small enough to be an error of the meshes or the functional. Over the two modes of that frequency, Pt has 81% of the atoms' mean square displacement and As 19%. That displacement is 54% along c and 46% in the plane of a and b. Of the mean square motion between Pt and its nearest neighbours (Pt, Zn and As), 7% is along the bonds and the rest across them. The interpolated phonons have a larger imaginary one, of 2.3i meV, which may be a real instability or the interpolation's fault. There were 3 runs, in which the phonons' mesh, the k-points and the Fermi surface's mesh stood for supercells of the following widths. At 12, 35 and 94 Å, some phonons came out imaginary between the calculated wavevectors. At 14, 27 and 110 Å, some phonons came out imaginary between the calculated wavevectors, and λ was 0.42. At 16, 31 and 94 Å, a calculated phonon was imaginary, at 1.8i meV. No larger mesh was tried, by our limits on a calculation's memory and time. The last run that gave numbers is the one at 14, 27 and 110 Å.", "The run's numbers follow all the same. They may be far off.", "The DFT code relaxed the crystal again in PBEsol, where its volume is 1.6% smaller. Linear response gave its harmonic phonons and their coupling to the electrons, with spin–orbit coupling, on a mesh that stands for a supercell 14 Å wide. The electrons' smearing of 0.4 eV, with which the phonons were calculated, can hide a weak charge-density wave. For the sums over the Fermi surface, the phonons and their coupling were interpolated onto a much denser mesh.", "Coupling: λ = 0.42, with 0.53 states per eV per atom at PBEsol's Fermi level. The density of states is averaged over much less than 0.1 eV, and a mean over that range differs from it. The phonons that couple have a logarithmic mean of 7.3 meV and a root mean square of 11.5 meV, so λ⟨ω²⟩ = 55 meV². That product goes inversely as the mass of the atoms that move, so it weighs light atoms most, and compares the strength of scattering only between crystals of like masses. The highest phonon is 32.0 meV.", "Phonons under 8.1 meV give half of λ. By wavevector, the 32% of the zone that couples most strongly gives half. The three lowest of the 21 branches give 48%. By the atoms that move, Pt gives 0.36, Zn gives 0.02 and As gives 0.03.", "Transition: the isotropic Eliashberg equations give 0.17 K with an assumed repulsion of μ* = 0.13 at the phonons' root mean square energy, 0.37 K with 0.10 and none down to 0.1 K with 0.16. McMillan's formula gives 0.22 K, and Allen and Dynes's 0.23 K.", "The anisotropic equations, which let the gap vary over the Fermi surface as it can in a clean crystal, and follow the density of states away from the Fermi level, give 0.27 K. At a quarter of that temperature, the middle 90% of the states at the Fermi level have gaps of 0.030 to 0.051 meV, a spread of 57% of their mean. With a transition under 1 K, that spread is unsure, and isn't among the values.", "The coupling makes the electrons 1 + λ = 1.42 times as heavy, and with that their heat capacity over the temperature is γ = 12.43 mJ/(mol K²) per formula unit. The bands alone give a plasma energy of E = 3.6 eV and a Fermi speed of v = 0.38 × 10⁶ m/s, in the mean over directions. Without defects, the London penetration depth is then ħc√(1 + λ)/E = 65 nm. Mitrović's fit gives a superconducting gap of Δ = 0.0254 meV for the isotropic transition, and so a coherence length of ħv/(πΔ(1 + λ)) = 2200 nm.", "With an eighth of the points on the mesh for the Fermi surface, λ comes out 2% higher, and the transition within 0.1 K. The density of states on the mesh for the Fermi surface is 3% below the converged one, so λ is probably about as much too low. The figure that is given for the states at the Fermi level is the converged one, and not the mesh's. These numbers are from the run at 14, 27 and 110 Å. The usual correction of the interpolated phonons, from a finer mesh of k-points, couldn't be had, so they are interpolated plainly, which can put λ a fifth or more off."], "on_the_method": {"known_error": "In our tests on 11 heavy superconductors it gave 0.4 to 3.4 times the measured transition temperatures, and typically 0.8 times. Those runs had passed the checks that this one failed."}}, "run_times": {"this_property": ["PBEsol single point, 2 runs (7 atoms): 6 s (96 k-points) and 11 s (810 k-points) on 4 vCPUs (AMD EPYC).", "PBEsol relaxation (7 atoms, 384 k-points, 5 steps): 13 s on 4 vCPUs (AMD EPYC).", "PBEsol+SOC DFPT electron–phonon coupling with its ground state, Boltzmann resistivity and Eliashberg equations, completed despite an imaginary phonon, 2 runs (7 atoms): 27 min (486 k-points, 18-point q-mesh, 9,216-point fine k- and q-mesh) and 37 min (256 k-points, 32-point q-mesh, 6,912-point fine k- and q-mesh) on 60 vCPUs (Intel Xeon).", "PBEsol+SOC DFPT electron–phonon coupling with its ground state, Boltzmann resistivity and Eliashberg equations (7 atoms, 144 k-points, 18-point q-mesh, 9,216-point fine k- and q-mesh): 59 min on 60 vCPUs (Intel Xeon).", "Together these used 123 vCPU-hours."]}}